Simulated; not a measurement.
{"formula": "Sc5Hf", "space_group": "C2/m", "property": "magnetic ground state among collinear orders", "method": {"name": "r²SCAN", "program": "dft", "known_error": "On metals with no moment on V to Ni or in an f shell in our tests, it told rightly whether a magnet has a net moment or is an antiferromagnet in 4 of 7, gave moments to 7 of 18 that have no magnetic order, and made weak magnets' moments several times too large. Its competing phases and elements may have used any of our builds. Put on one zero, their energies agreed within 0.13 meV per atom in nine of ten, but about one magnetic run in fifty ended in another state."}, "notes": ["The moments are spins alone, and a site's is that within a sphere whose radius is about 0.4 of its atom's shortest bond.", "A label such as Sc1 counts that element's sites, in the structure's order.", "The values with spin–orbit coupling rest on a further run, with no atom moved and the spins started along c. All the others leave it out."], "caution": "Some of these results are doubtful; see the notes after them.", "structure": {"cell": {"a": 5.642, "b": 9.775, "c": 5.654, "beta": 109.3}, "sites": [["Sc", "2a", 0, 0, 0], ["Sc", "4g", 0, 0.3367, 0], ["Sc", "4h", 0, 0.1667, 0.5], ["Hf", "2d", 0, 0.5, 0.5]], "relaxed_in": "r²SCAN", "starting_structure": "a calculated one from the Alexandria database"}, "values": {"magnetic_order": "antiferromagnetic", "kind_of_order_is_decided_in_this_method": true, "net_moment_μB_per_formula_unit": 0.0, "site_moments_μB": {"Sc1": [0.56, -0.56], "Sc2": [0.54, -0.54]}, "with_spin_orbit": {"sizes_of_spin_moments_μB": {"Sc": {"from": 0.0, "to": 0.56}}}, "without_it_on_the_same_k_points": {"sizes_of_spin_moments_μB": {"Sc": {"from": 0.0, "to": 0.56}}}, "list_of_orders": [{"order": "the ground state's order (spins opposed in none of the Sc2–Sc2 pairs at 3.14 Å, none at 3.31 Å and all of the Sc1–Sc2 pairs at 5.60 Å)", "energy_meV_per_magnetic_atom": -13.1}, {"order": "spins opposed in all of the Sc2–Sc2 pairs at 3.14 Å, half of the Sc2–Sc3 pairs at 3.24 Å, half of the Sc2–Sc2 pairs at 3.31 Å and half of the Sc1–Sc2 pairs at 5.60 Å", "energy_meV_per_magnetic_atom": -10.0}, {"order": "spins opposed in all of the Sc2–Sc2 pairs at 3.14 Å, half at 3.31 Å and half of the Sc1–Sc2 pairs at 5.60 Å (0.2 μB on only 3/5 of the Sc)", "energy_meV_per_magnetic_atom": -6.5}, {"order": "no moments", "energy_meV_per_magnetic_atom": 0}]}, "ground_state": {"method": "r²SCAN", "program": "dft", "energy_above_hull_meV_per_atom": 103}, "notes_on_the_results": {"notes": ["By their coarse meshes of k-points, the list's energies can be several meV off.", "Another structure of this formula, one from Alexandria in space group Amm2, lies 71 meV per atom below the crystal.", "Spins are parallel out to 3.29 Å, and opposed in 1/4 of the Sc1–Sc1 pairs at 5.65 Å and in 1/4 of the Sc2–Sc2 pairs at 5.65 Å. The spins form alternating (001) layers, 5.3 Å apart. Only some starts reach its moments, and DFT often gives such a metal moments that the real one lacks, so this one's may not be real.", "This is the lowest state found from 16 collinear starts. The list's distances and energies, per magnetic atom, are from rougher runs with fewer k-points, on the structure relaxed from parallel spins. With the two compared states relaxed and with the full k-points, this state lies 16.4 meV per magnetic atom below the state without moments. The list leaves out further states, from −5.0 up. The atoms that count as magnetic here are 3/5 of the Sc."]}}